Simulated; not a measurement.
{"formula": "SrS", "space_group": "Fm-3m", "property": "the gap and the moments in a hybrid functional", "method": {"name": "a hybrid functional, starting from the crystal as relaxed in r²SCAN+rVV10", "program": "dft", "settings": {"hybrid": "PBE0"}, "run_in": "PBE0", "as_run": ["The DFT code calculated the crystal as relaxed in r²SCAN+rVV10, with no atom moved, in PBE0, which has 25% exact exchange at every range, with the rest of exchange and correlation from PBE."], "in_general": "Bands and any moments are made self-consistent in the hybrid from the ground state's magnetic order, with atoms held and without spin–orbit coupling. The less a crystal screens, the more exact exchange it needs. In our tests against 125 nonmagnetic solids' measured gaps, HSE06 was mostly nearer where PBE0 gave under 5 eV, which averaged 0.5 too wide. PBE0 was nearer above. Beyond 6.5 eV both fell short. The DFT code gives the levels and the moments, and our own scripts find the band edges among them."}, "notes": ["The DFT code calculated the crystal as relaxed in r²SCAN+rVV10, with no atom moved, in PBE0, which has 25% exact exchange at every range, with the rest of exchange and correlation from PBE."], "structure": {"cell": {"a": 6.017}, "sites": [["Sr", "4a", 0, 0, 0], ["S", "4b", 0.5, 0.5, 0.5]], "relaxed_in": "r²SCAN+rVV10", "starting_structure": "a measured one from the Crystallography Open Database"}, "values": {"band_gap_by_PBE0_in_eV": 4.14}, "notes_on_the_results": {"notes": ["Band gap (PBE0): 4.14 eV, indirect, from Γ to X. The least direct gap is 4.67 eV, at X. r²SCAN+rVV10's own gap is 2.85 eV, and its least direct gap is 3.33 eV."]}, "run_times": {"this_calculation": ["PBE0 single point (2 atoms, 6×6×6 k-mesh): 9 s on 16 vCPUs (Intel Xeon)."]}}